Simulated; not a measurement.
{"formula": "Zr6FeSi2", "space_group": "P-62m", "property": "orbital make-up of the electronic states", "method": {"name": "r²SCAN, with Löwdin's projections of the states", "program": "our DFT code", "known_error": "In our tests on 61 crystals, our DFT code and VASP agreed within 0.05 eV on a centre and 1 point on a share nine times in ten, but another choice of orbitals often changes a share by 10 to 60% of itself, and typically moves a centre by 0.1 eV, or by 0.3 for an early metal's d and 0.7 for a metal's p."}, "notes": ["Our DFT code projects the states on free atoms' orbitals, made orthogonal by Löwdin's method, and our own script averages over energy, so counts and shares are approximate.", "A shell's centre is the mean energy of the middle 80% of its filled states, over all its element's atoms, and its marks are the means around their 10% and 90% points. Its count includes its share of the bonds, so a formally empty shell has one too.", "Energies are from the Fermi level, and states are counted down to −12 eV, or −17 for Zr 4d and Si 3p. A shell may have gaps between its marks, so its centre is a mean and needn't be a level. Weight in a distant band can pull a mark far out, and the centre too.", "Densities of states are of both spins, and are converged to about 5%, except beside narrow peaks and in dips. Those at the Fermi level are averaged over about 0.1 eV, so beside a steep edge they take in its tail.", "The rest of the states lies in shells that aren't named, such as most elements' outer s, or in no orbital, as between the atoms. Most metals' empty p shells aren't projected on, so their neighbours' counts and shares take in part of that weight.", "The remaining notes are on the crystal's structure and ground state.", "r²SCAN puts the magnetic metals Cr, Fe and Co too low in energy beside many of their compounds, so one that has been made can seem unstable, most of all where that element is among its competing phases.", "r²SCAN can give a metal moments that are too large, or that the real one lacks, and can choose the wrong order."], "caution": "The crystal's structure or ground state is in some doubt; see the notes after the results.", "values": {"filled_shells": {"Zr 4d": {"electrons_per_atom": 3.1, "centre_eV": -1.6, "lower_mark_eV": -4.0, "upper_mark_eV": -0.3}, "Fe 3d": {"electrons_per_atom": 6.8, "centre_eV": -2.32, "lower_mark_eV": -3.3, "upper_mark_eV": -0.9}, "Si 3p": {"electrons_per_atom": 3.1, "centre_eV": -2.53, "lower_mark_eV": -4.0, "upper_mark_eV": -0.9}}, "states_at_the_fermi_level_per_eV_per_atom": 0.94, "mean_states_per_eV_per_atom_in_ranges_from_the_fermi_level": {"−1.5 to 0 eV": 1.11, "−0.3 to 0 eV": 1.04, "0 to 0.3 eV": 0.84, "0 to 1.5 eV": 0.68}, "shares_at_the_fermi_level_percent": {"Zr 4d": 75, "Fe 3d": 10, "Si 3p": 4, "the rest": 11}, "states_at_the_fermi_level_per_eV_per_atom_of_its_element": {"Zr 4d": 1.06, "Fe 3d": 0.82, "Si 3p": 0.18}}, "structure": {"cell": {"a": 7.453, "c": 3.649}, "sites": [["Zr", "3f", 0.4127, 0, 0], ["Zr", "3g", 0.7495, 0, 0.5], ["Fe", "1a", 0, 0, 0], ["Si", "2d", "1/3", "2/3", 0.5]], "relaxed_in": "r²SCAN", "starting_structure": "a calculated one from the Alexandria database"}, "ground_state": {"method": "r²SCAN", "program": "our DFT code", "energy_above_hull_meV_per_atom": 101, "magnetic_order": "ferromagnetic", "kind_of_order_is_decided_in_this_method": false}, "notes_on_the_results": {"notes": ["Within 1.5 eV of the Fermi level the density of states, per eV and atom and averaged over about 0.1 eV, is highest (1.29) at −0.35 eV. It stays above half of that from −1.68 to +0.62 eV, which reaches beyond those 1.5 eV. Within 1.5 eV of the Fermi level it is lowest (0.44) at +1.05 eV.", "The remaining notes are on the crystal's structure and ground state.", "The magnetic order is undecided, since the lowest states are too close to rank with confidence."]}, "run_times": {"this_property": ["Our DFT code, r²SCAN single point with density of states (9 atoms, 360 k-points, 1,800-point k-mesh for the density of states, spin-polarised): 50 s on 16 vCPUs (AMD EPYC)."]}}